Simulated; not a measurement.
{"formula": "NiPt3", "space_group": "R-3m", "property": "magnetocrystalline anisotropy and orbital moments", "method": {"name": "r²SCAN with spin–orbit coupling, in the projected form, by second variation, summed by tetrahedra", "program": "dft", "known_error": "On 20 ferromagnetic metals in our tests, given their measured structures and orders, it had the measured easy direction for 16 and the anisotropy constant within a factor of two for 10, but another order can reverse its sign. r²SCAN has no unique form for spins that can tilt. On 60 random magnets with small cells, in the DFT code but with smearing, older PAW data and coarser k-meshes, the spin–orbit part in its multicollinear form, which we trust less, differed from the projected form's by a median of 21%, and had the other sign for 6. In the projected form, second variation came within 10% of self-consistent runs for 56 of the 58 of those that had both."}, "notes": ["The anisotropy field is 2K/M, the magnetic hardness is √(K/μ₀M²), and the bound on the energy product is for a coercivity as large as that field.", "With so heavy an element, second variation can be a third off a self-consistent result.", "The anisotropy is for 0 K, and includes the dipolar energy. We haven't tested the orbital moments against measurements.", "An element's sites are numbered as they come in the structure.", "The remaining notes are on the crystal's structure and ground state.", "r²SCAN can give a metal moments that are too large, or that the real one lacks, and can choose the wrong order."], "caution": "The crystal's structure or ground state is in some doubt; see the notes after the results.", "values": {"anisotropy_constant_MJ_per_m3": 4.18, "anisotropy_energy_meV_per_magnetic_atom": 1.5, "easy_axis": "c", "direction_is_clear_of_the_k_point_error": true, "anisotropy_field_T": 31, "magnetic_hardness_parameter": 6.84, "bound_on_the_energy_product_kJ_per_m3": 22, "spin_magnetisation_T": 0.34, "orbital_moments_μB": {"spins along c": {"Ni": 0.041, "Pt1": 0.034, "Pt2": 0.039}, "spins along a": {"Ni": 0.004, "Pt1": 0.005, "Pt2": 0.064}}}, "structure": {"cell": {"a": 2.737, "c": 26.672}, "sites": [["Ni", "3a", 0, 0, 0], ["Pt", "3b", 0, 0, 0.5], ["Pt", "6c", 0, 0, 0.2565]], "relaxed_in": "r²SCAN", "starting_structure": "a calculated one from the Alexandria database"}, "ground_state": {"method": "r²SCAN", "program": "dft", "energy_above_hull_meV_per_atom": 3, "magnetic_order": "ferromagnetic", "kind_of_order_is_decided_in_this_method": false}, "notes_on_the_results": {"notes": ["Spin–orbit coupling is added to the collinear state by second variation. In r²SCAN the spin moments within atomic spheres are Ni 1.14, Pt1 0.10, Pt2 0.25 μB.", "The easy axis is c. Spins at right angles to it, along a, cost 1.50 meV per magnetic atom more, so K = 4.18 MJ/m³, to within about 0.37 from the k-points and how they are summed.", "In meV per magnetic atom, the energy along a less that along c is made of +1.37 from spin–orbit coupling in second variation with smearing, +0.14 from removing the smearing and −0.01 from the dipolar fields between the atoms (without a sample's shape). Half the change in each element's spin–orbit energy is Ni +0.42, Pt +1.01. That splits what two elements cause together equally between them, and would add up to the first part if second order were exact.", "Orbital moments are means over a site's atoms, projected on orthogonalised (Löwdin) atomic orbitals, in second variation, and positive where parallel to the atom's spin.", "The dipolar part is summed over the spin density of the run without spin–orbit coupling. It leaves out each atom's field on itself, taking an atom to be all the points that lie nearest to it.", "In its projected form, r²SCAN sees the spin density only along the direction that is being tested, so a tilt of the spins away from that direction has no exchange field.", "The finest k-mesh has 21,168 points. The directions' energies are summed on it by tetrahedra, which have no smearing but converge more slowly with the k-mesh. The density, the spin and orbital moments and the elements' shares have a Gaussian smearing of 0.1 eV. The PAW data and the cutoff, of 627 eV, are the defaults of the DFT code.", "The remaining notes are on the crystal's structure and ground state.", "The magnetic order is undecided, since the lowest states are too close to rank with confidence."]}, "run_times": {"this_property": ["r²SCAN single point (4 atoms, 784 k-points, spin-polarised): 16 s on 4 vCPUs (Intel Xeon).", "NumPy and SciPy, dipolar sum over the spin density: 2 s on 4 vCPUs (Intel Xeon).", "r²SCAN single point with force-theorem magnetic anisotropy, continued from the converged state, 2 runs (4 atoms, 784 k-points, spin-polarised): 1.7 min (6,272-point k-mesh for the non-self-consistent bands) and 3.6 min (21,168-point k-mesh for the non-self-consistent bands) on 4 vCPUs (Intel Xeon).", "Together these used 22 vCPU-minutes."]}}